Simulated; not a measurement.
{"material": "amorphous Ca₀.₇Ti₀.₃O₁.₃ on GaN", "family": "amorphous insulators on GaN and silicon carbide", "design": {"channel": "GaN", "host": "Ca", "guest": "Ti", "share": 0.3, "nitrogen": 0}, "what": "one periodic stack of amorphous Ca₀.₇Ti₀.₃O₁.₃ and GaN(0001), with two interfaces", "formula": "Ca35Ga120Ti15H18N120O74", "method": "Quenched from the melt with the learned potential PET-MAD, and partly relaxed in r²SCAN with the channel's inner planes held. The barriers use this stack's line-up, HSE06 edges for the channel, and dielectric-dependent PBE0 edges for the vibrating glass. The channel is two mirrored halves, whose backs are capped with hydrogen and face each other across a gap.", "check_against_measurements": {"summary": "Barriers for holes were compared with 18 photoemission values from three groups, mostly of simple oxides on GaN. A change of insulator within one group's values was 0.63 eV off, against 1.03 eV for predicting no change, but among the metal oxides alone it was hardly better than predicting no change. Barriers for electrons failed the same check (1.6 eV off, no better than no change), and oxynitrides, the interface's own dipole and the other properties are unchecked.", "properties": {"barrier for holes": {"bar": "missed, with an error in a change of 0.63 eV, where 0.5 was allowed and predicting no change gives 1.03", "least_change_taken_as_resolved": "0.65 eV"}}, "failed": {"barrier for electrons": "an error in a change of 1.63 eV, against a bar of 0.50 and 1.60 for predicting no change"}}, "known_limit": "Against 12 measured cases on GaN and SiC, ten of this method's conduction edges were within about 0.8 eV, as often high as low. MgO's was about 3 eV too low, and that of an oxide of Al and Ti 1.5 eV too high. So a change in the barrier for electrons between insulators was no better than predicting none.", "caveats": ["By our own rule, a cell is partly crystallised if its cations' strongest Bragg peak is over half a perfect crystal's. Glassy ones have 0.15 to 0.4 of it, and some lie between.", "The hybrid's gaps of these glasses can miss those of real films by about 2 eV either way. Silica's is 9.9 eV against a measured 8.9 (Afanas'ev and Stesmans, 2000), and MgO's barriers on GaN are 2.3 eV for holes and 0.1 for electrons, against a measured 1.2 and 2.8 (Supardan and colleagues, 2019)."], "quench_ps": 13.8, "partly_crystallised": false, "strongest_bragg_peak_of_the_cations": 0.246, "barriers_ev": {"electrons": 1.446, "holes": 1.162}, "r2scan_gap_at_one_k_point_ev": 2.11, "largest_force_left_ev_angstrom": 0.066, "structure_from_learned_potential": {"lattice_angstrom": [[9.567, 5.524, 0.0], [-9.567, 5.524, 0.0], [0.0, 0.0, 48.932]], "sites_fractional": [["Ga", 0.0037, 0.5048, 0.5738], ["Ga", 0.1721, 0.8425, 0.5732], ["Ga", 0.0039, 0.0046, 0.5719], ["Ga", 0.1682, 0.338, 0.5734], ["Ga", 0.3361, 0.6728, 0.5763], ["Ga", 0.3372, 0.1726, 0.5726], ["Ga", 0.5037, 0.5072, 0.5745], ["Ga", 0.6718, 0.8376, 0.5739], ["Ga", 0.5029, 0.0068, 0.5744], ["Ga", 0.6667, 0.3377, 0.5729], ["Ga", 0.8346, 0.6731, 0.5728], ["Ga", 0.8391, 0.1716, 0.5732], ["N", 0.1707, 0.6738, 0.5611], ["N", 0.3385, 0.0062, 0.5599], ["N", 0.17, 0.1717, 0.56], ["N", 0.3343, 0.5059, 0.5611], ["N", 0.5042, 0.8394, 0.5619], ["N", 0.5019, 0.3395, 0.56], ["N", 0.669, 0.6721, 0.5599], ["N", 0.8363, 0.0039, 0.5601], ["N", 0.6709, 0.1708, 0.5608], ["N", 0.8348, 0.5049, 0.561], ["N", 0.0037, 0.8378, 0.5598], ["N", 0.0026, 0.3382, 0.5599], ["Ga", 0.1678, 0.6676, 0.521], ["Ga", 0.3342, 0.0006, 0.5202], ["Ga", 0.1673, 0.1677, 0.5202], ["Ga", 0.3336, 0.5013, 0.5211], ["Ga", 0.5002, 0.8338, 0.5213], ["Ga", 0.5002, 0.3345, 0.5204], ["Ga", 0.6666, 0.6671, 0.5204], ["Ga", 0.8332, 0.0001, 0.5203], ["Ga", 0.6671, 0.1668, 0.5207], ["Ga", 0.8337, 0.5007, 0.5207], ["Ga", 0.0007, 0.8337, 0.5201], ["Ga", 0.0005, 0.334, 0.5203], ["N", 0.0, 0.5, 0.5072], ["N", 0.1667, 0.8333, 0.5072], ["N", 0.0, 0.0, 0.5072], ["N", 0.1667, 0.3333, 0.5072], ["N", 0.3333, 0.6667, 0.5072], ["N", 0.3333, 0.1667, 0.5072], ["N", 0.5, 0.5, 0.5072], ["N", 0.6667, 0.8333, 0.5072], ["N", 0.5, 0.0, 0.5072], ["N", 0.6667, 0.3333, 0.5072], ["N", 0.8333, 0.6667, 0.5072], ["N", 0.8333, 0.1667, 0.5072], ["Ga", 0.0, 0.5, 0.4672], ["Ga", 0.1667, 0.8333, 0.4672], ["Ga", 0.0, 0.0, 0.4672], ["Ga", 0.1667, 0.3333, 0.4672], ["Ga", 0.3333, 0.6667, 0.4672], ["Ga", 0.3333, 0.1667, 0.4672], ["Ga", 0.5, 0.5, 0.4672], ["Ga", 0.6667, 0.8333, 0.4672], ["Ga", 0.5, 0.0, 0.4672], ["Ga", 0.6667, 0.3333, 0.4672], ["Ga", 0.8333, 0.6667, 0.4672], ["Ga", 0.8333, 0.1667, 0.4672], ["N", 0.1667, 0.6667, 0.4542], ["N", 0.3333, 1.0, 0.4542], ["N", 0.1667, 0.1667, 0.4542], ["N", 0.3333, 0.5, 0.4542], ["N", 0.5, 0.8333, 0.4542], ["N", 0.5, 0.3333, 0.4542], ["N", 0.6667, 0.6667, 0.4542], ["N", 0.8333, 1.0, 0.4542], ["N", 0.6667, 0.1667, 0.4542], ["N", 0.8333, 0.5, 0.4542], ["N", 0.0, 0.8333, 0.4542], ["N", 1.0, 0.3333, 0.4542], ["Ga", 0.1667, 0.6667, 0.4142], ["Ga", 0.3333, 1.0, 0.4142], ["Ga", 0.1667, 0.1667, 0.4142], ["Ga", 0.3333, 0.5, 0.4142], ["Ga", 0.5, 0.8333, 0.4142], ["Ga", 0.5, 0.3333, 0.4142], ["Ga", 0.6667, 0.6667, 0.4142], ["Ga", 0.8333, 1.0, 0.4142], ["Ga", 0.6667, 0.1667, 0.4142], ["Ga", 0.8333, 0.5, 0.4142], ["Ga", 0.0, 0.8333, 0.4142], ["Ga", 1.0, 0.3333, 0.4142], ["N", 0.0, 0.5, 0.4011], ["N", 0.1667, 0.8333, 0.4011], ["N", 0.0, 0.0, 0.4011], ["N", 0.1667, 0.3333, 0.4011], ["N", 0.3333, 0.6667, 0.4011], ["N", 0.3333, 0.1667, 0.4011], ["N", 0.5, 0.5, 0.4011], ["N", 0.6667, 0.8333, 0.4011], ["N", 0.5, 0.0, 0.4011], ["N", 0.6667, 0.3333, 0.4011], ["N", 0.8333, 0.6667, 0.4011], ["N", 0.8333, 0.1667, 0.4011], ["Ga", 0.0, 0.5, 0.3611], ["Ga", 0.1667, 0.8333, 0.3611], ["Ga", 0.0, 0.0, 0.3611], ["Ga", 0.1667, 0.3333, 0.3611], ["Ga", 0.3333, 0.6667, 0.3611], ["Ga", 0.3333, 0.1667, 0.3611], ["Ga", 0.5, 0.5, 0.3611], ["Ga", 0.6667, 0.8333, 0.3611], ["Ga", 0.5, 0.0, 0.3611], ["Ga", 0.6667, 0.3333, 0.3611], ["Ga", 0.8333, 0.6667, 0.3611], ["Ga", 0.8333, 0.1667, 0.3611], ["N", 0.1667, 0.6667, 0.348], ["N", 0.3333, 1.0, 0.348], ["N", 0.1667, 0.1667, 0.348], ["N", 0.3333, 0.5, 0.348], ["N", 0.5, 0.8333, 0.348], ["N", 0.5, 0.3333, 0.348], ["N", 0.6667, 0.6667, 0.348], ["N", 0.8333, 1.0, 0.348], ["N", 0.6667, 0.1667, 0.348], ["N", 0.8333, 0.5, 0.348], ["N", 0.0, 0.8333, 0.348], ["N", 1.0, 0.3333, 0.348], ["H", 0.3333, 1.0, 0.3272], ["H", 0.1667, 0.1667, 0.3272], ["H", 0.3333, 0.5, 0.3272], ["H", 0.5, 0.8333, 0.3272], ["H", 0.6667, 0.6667, 0.3272], ["H", 0.6667, 0.1667, 0.3272], ["H", 0.8333, 0.5, 0.3272], ["H", 0.0, 0.8333, 0.3272], ["H", 1.0, 0.3333, 0.3272], ["Ga", 0.9999, 0.4972, 0.0], ["Ga", 0.1716, 0.8309, 0.9982], ["Ga", 0.002, 0.9994, 0.9963], ["Ga", 0.1769, 0.3394, 0.9971], ["Ga", 0.3394, 0.667, 0.9993], ["Ga", 0.3276, 0.1627, 0.0011], ["Ga", 0.5025, 0.5021, 0.0066], ["Ga", 0.6643, 0.8377, 0.9999], ["Ga", 0.4993, 0.9973, 0.999], ["Ga", 0.6648, 0.3332, 0.0006], ["Ga", 0.8406, 0.6762, 0.9977], ["Ga", 0.8369, 0.1653, 0.0062], ["N", 0.1692, 0.6628, 0.0129], ["N", 0.3354, 0.0002, 0.0132], ["N", 0.164, 0.1681, 0.012], ["N", 0.3357, 0.5006, 0.0143], ["N", 0.4981, 0.8352, 0.014], ["N", 0.4975, 0.3317, 0.0138], ["N", 0.6701, 0.6707, 0.0124], ["N", 0.8379, 0.999, 0.0135], ["N", 0.6684, 0.1667, 0.0127], ["N", 0.8312, 0.5023, 0.0122], ["N", 0.0063, 0.8374, 0.0123], ["N", 0.0066, 0.3318, 0.0129], ["Ga", 0.1675, 0.667, 0.0525], ["Ga", 0.3329, 0.9989, 0.0528], ["Ga", 0.1651, 0.1666, 0.0521], ["Ga", 0.3317, 0.5001, 0.0539], ["Ga", 0.4991, 0.8334, 0.0531], ["Ga", 0.4992, 0.3317, 0.054], ["Ga", 0.6694, 0.669, 0.0533], ["Ga", 0.8349, 0.9985, 0.0534], ["Ga", 0.6652, 0.1659, 0.0535], ["Ga", 0.8337, 0.5014, 0.0524], ["Ga", 0.0018, 0.8345, 0.052], ["Ga", 0.0029, 0.3349, 0.0533], ["N", 0.0, 0.5, 0.0662], ["N", 0.1667, 0.8333, 0.0662], ["N", 0.0, 0.0, 0.0662], ["N", 0.1667, 0.3333, 0.0662], ["N", 0.3333, 0.6667, 0.0662], ["N", 0.3333, 0.1667, 0.0662], ["N", 0.5, 0.5, 0.0662], ["N", 0.6667, 0.8333, 0.0662], ["N", 0.5, 0.0, 0.0662], ["N", 0.6667, 0.3333, 0.0662], ["N", 0.8333, 0.6667, 0.0662], ["N", 0.8333, 0.1667, 0.0662], ["Ga", 0.0, 0.5, 0.1062], ["Ga", 0.1667, 0.8333, 0.1062], ["Ga", 0.0, 0.0, 0.1062], ["Ga", 0.1667, 0.3333, 0.1062], ["Ga", 0.3333, 0.6667, 0.1062], ["Ga", 0.3333, 0.1667, 0.1062], ["Ga", 0.5, 0.5, 0.1062], ["Ga", 0.6667, 0.8333, 0.1062], ["Ga", 0.5, 0.0, 0.1062], ["Ga", 0.6667, 0.3333, 0.1062], ["Ga", 0.8333, 0.6667, 0.1062], ["Ga", 0.8333, 0.1667, 0.1062], ["N", 0.1667, 0.6667, 0.1192], ["N", 0.3333, 1.0, 0.1192], ["N", 0.1667, 0.1667, 0.1192], ["N", 0.3333, 0.5, 0.1192], ["N", 0.5, 0.8333, 0.1192], ["N", 0.5, 0.3333, 0.1192], ["N", 0.6667, 0.6667, 0.1192], ["N", 0.8333, 1.0, 0.1192], ["N", 0.6667, 0.1667, 0.1192], ["N", 0.8333, 0.5, 0.1192], ["N", 0.0, 0.8333, 0.1192], ["N", 1.0, 0.3333, 0.1192], ["Ga", 0.1667, 0.6667, 0.1592], ["Ga", 0.3333, 1.0, 0.1592], ["Ga", 0.1667, 0.1667, 0.1592], ["Ga", 0.3333, 0.5, 0.1592], ["Ga", 0.5, 0.8333, 0.1592], ["Ga", 0.5, 0.3333, 0.1592], ["Ga", 0.6667, 0.6667, 0.1592], ["Ga", 0.8333, 1.0, 0.1592], ["Ga", 0.6667, 0.1667, 0.1592], ["Ga", 0.8333, 0.5, 0.1592], ["Ga", 0.0, 0.8333, 0.1592], ["Ga", 1.0, 0.3333, 0.1592], ["N", 0.0, 0.5, 0.1723], ["N", 0.1667, 0.8333, 0.1723], ["N", 0.0, 0.0, 0.1723], ["N", 0.1667, 0.3333, 0.1723], ["N", 0.3333, 0.6667, 0.1723], ["N", 0.3333, 0.1667, 0.1723], ["N", 0.5, 0.5, 0.1723], ["N", 0.6667, 0.8333, 0.1723], ["N", 0.5, 0.0, 0.1723], ["N", 0.6667, 0.3333, 0.1723], ["N", 0.8333, 0.6667, 0.1723], ["N", 0.8333, 0.1667, 0.1723], ["Ga", 0.0, 0.5, 0.2123], ["Ga", 0.1667, 0.8333, 0.2123], ["Ga", 0.0, 0.0, 0.2123], ["Ga", 0.1667, 0.3333, 0.2123], ["Ga", 0.3333, 0.6667, 0.2123], ["Ga", 0.3333, 0.1667, 0.2123], ["Ga", 0.5, 0.5, 0.2123], ["Ga", 0.6667, 0.8333, 0.2123], ["Ga", 0.5, 0.0, 0.2123], ["Ga", 0.6667, 0.3333, 0.2123], ["Ga", 0.8333, 0.6667, 0.2123], ["Ga", 0.8333, 0.1667, 0.2123], ["N", 0.1667, 0.6667, 0.2254], ["N", 0.3333, 1.0, 0.2254], ["N", 0.1667, 0.1667, 0.2254], ["N", 0.3333, 0.5, 0.2254], ["N", 0.5, 0.8333, 0.2254], ["N", 0.5, 0.3333, 0.2254], ["N", 0.6667, 0.6667, 0.2254], ["N", 0.8333, 1.0, 0.2254], ["N", 0.6667, 0.1667, 0.2254], ["N", 0.8333, 0.5, 0.2254], ["N", 0.0, 0.8333, 0.2254], ["N", 1.0, 0.3333, 0.2254], ["H", 0.3333, 1.0, 0.2462], ["H", 0.1667, 0.1667, 0.2462], ["H", 0.3333, 0.5, 0.2462], ["H", 0.5, 0.8333, 0.2462], ["H", 0.6667, 0.6667, 0.2462], ["H", 0.6667, 0.1667, 0.2462], ["H", 0.8333, 0.5, 0.2462], ["H", 0.0, 0.8333, 0.2462], ["H", 1.0, 0.3333, 0.2462], ["Ca", 0.0108, 0.6826, 0.6328], ["O", 0.8559, 0.1709, 0.6113], ["O", 0.9127, 0.8349, 0.842], ["O", 0.5078, 0.9159, 0.7467], ["Ca", 0.6753, 0.015, 0.6391], ["O", 0.622, 0.2015, 0.7499], ["O", 0.2963, 0.6027, 0.7798], ["O", 0.1889, 0.8157, 0.9618], ["O", 0.3323, 0.6195, 0.9116], ["O", 0.0077, 0.3687, 0.8959], ["Ti", 0.9363, 0.4869, 0.8913], ["Ca", 0.3358, 0.8492, 0.6435], ["O", 0.758, 0.4047, 0.9034], ["O", 0.3233, 0.1562, 0.9631], ["Ca", 0.9177, 0.3359, 0.8286], ["O", 0.8631, 0.683, 0.7819], ["Ca", 0.1436, 0.2893, 0.6904], ["O", 0.5086, 0.5211, 0.611], ["Ca", 0.1748, 0.5149, 0.6401], ["O", 0.4474, 0.1706, 0.9126], ["O", 0.1795, 0.8751, 0.611], ["O", 0.4703, 0.1018, 0.8198], ["O", 0.3329, 0.487, 0.6669], ["Ca", 0.8402, 0.865, 0.7998], ["O", 0.0637, 0.5978, 0.8029], ["Ca", 0.2242, 0.4671, 0.8769], ["O", 0.0011, 0.299, 0.6581], ["O", 0.0233, 0.878, 0.6542], ["O", 0.7413, 0.3854, 0.8139], ["O", 0.6254, 0.319, 0.9633], ["Ca", 0.0022, 0.6296, 0.6988], ["O", 0.8209, 0.8892, 0.746], ["Ca", 0.7587, 0.6518, 0.7426], ["O", 0.0047, 0.505, 0.6109], ["Ti", 0.0073, 0.966, 0.7444], ["Ca", 0.2205, 0.0206, 0.6974], ["O", 0.35, 0.7388, 0.8343], ["O", 0.6978, 0.8494, 0.6123], ["O", 0.0232, 0.8233, 0.7269], ["Ca", 0.5102, 0.6779, 0.6381], ["O", 0.8491, 0.7117, 0.6102], ["O", 0.8467, 0.5188, 0.6622], ["O", 0.055, 0.0833, 0.7154], ["Ca", 0.8221, 0.4978, 0.9453], ["O", 0.5267, 0.519, 0.7507], ["O", 0.1529, 0.3206, 0.6113], ["Ca", 0.5122, 0.8548, 0.9331], ["O", 0.6609, 0.9028, 0.7942], ["O", 0.2857, 0.9599, 0.7637], ["O", 0.5731, 0.7624, 0.7154], ["Ca", 0.3523, 0.3501, 0.6352], ["O", 0.1756, 0.101, 0.8389], ["Ca", 0.7795, 0.8394, 0.9365], ["O", 0.6639, 0.88, 0.9652], ["O", 0.3014, 0.2829, 0.7825], ["Ca", 0.1659, 0.6191, 0.9418], ["O", 0.9535, 0.5194, 0.8559], ["Ca", 0.7464, 0.0658, 0.7588], ["Ti", 0.1734, 0.0158, 0.6333], ["Ca", 0.8357, 0.3418, 0.6359], ["O", 0.2591, 0.3974, 0.7295], ["O", 0.0013, 0.0013, 0.9588], ["Ti", 0.4477, 0.0415, 0.7446], ["O", 0.3685, 0.6545, 0.9629], ["Ca", 0.8152, 0.1401, 0.8861], ["Ti", 0.0109, 0.0038, 0.8582], ["Ca", 0.5129, 0.7289, 0.7643], ["O", 0.6476, 0.3166, 0.6106], ["O", 0.3263, 0.0491, 0.6555], ["O", 0.0099, 0.0112, 0.6105], ["O", 0.5028, 0.0275, 0.6129], ["Ca", 0.0833, 0.7322, 0.7661], ["O", 0.5151, 0.8553, 0.6679], ["Ca", 0.5807, 0.2523, 0.6994], ["Ti", 0.3695, 0.3453, 0.7493], ["Ti", 0.2258, 0.601, 0.8136], ["O", 0.0518, 0.02, 0.7802], ["O", 0.0159, 0.6431, 0.9134], ["O", 0.6844, 0.5222, 0.7026], ["Ti", 0.3744, 0.5151, 0.9346], ["O", 0.4959, 0.0182, 0.9611], ["Ti", 0.8485, 0.8485, 0.6321], ["Ca", 0.1642, 0.1837, 0.9342], ["O", 0.321, 0.3655, 0.9061], ["Ca", 0.8929, 0.6244, 0.8254], ["O", 0.9812, 0.466, 0.9641], ["O", 0.4256, 0.0053, 0.7071], ["Ca", 0.4657, 0.5447, 0.7036], ["O", 0.3419, 0.6894, 0.6137], ["O", 0.931, 0.2706, 0.7816], ["O", 0.084, 0.0217, 0.8943], ["Ca", 0.5484, 0.9452, 0.8276], ["O", 0.7005, 0.1734, 0.8509], ["Ti", 0.6924, 0.5289, 0.6659], ["O", 0.1535, 0.6791, 0.6658], ["O", 0.5563, 0.5745, 0.9331], ["Ca", 0.1027, 0.2232, 0.8077], ["Ca", 0.2791, 0.0808, 0.7995], ["O", 0.8654, 0.0064, 0.6532], ["O", 0.7176, 0.0451, 0.7066], ["Ca", 0.0563, 0.8462, 0.9343], ["Ca", 0.5625, 0.4171, 0.9007], ["O", 0.3871, 0.2184, 0.7264], ["Ti", 0.6061, 0.2561, 0.8365], ["O", 0.9858, 0.5319, 0.7398], ["O", 0.1636, 0.4283, 0.8309], ["O", 0.7049, 0.9451, 0.9076], ["Ti", 0.5435, 0.9073, 0.7047], ["O", 0.5218, 0.3253, 0.8586], ["O", 0.2319, 0.3716, 0.9607], ["O", 0.8522, 0.6985, 0.9606], ["O", 0.721, 0.7133, 0.6602], ["O", 0.6294, 0.1783, 0.6579], ["Ca", 0.8079, 0.3929, 0.7704], ["Ca", 0.8154, 0.9124, 0.6954], ["Ti", 0.0075, 0.1783, 0.6334], ["Ti", 0.5115, 0.1814, 0.6324], ["O", 0.1543, 0.1613, 0.654], ["O", 0.3391, 0.1685, 0.6107], ["Ca", 0.3163, 0.1617, 0.8758], ["Ca", 0.1126, 0.4407, 0.7563], ["O", 0.5363, 0.3569, 0.6597], ["Ti", 0.4759, 0.1619, 0.9478], ["O", 0.9385, 0.1139, 0.8483]]}, "structure_after_r2scan": {"lattice_angstrom": [[9.567, 5.524, 0.0], [-9.567, 5.524, 0.0], [0.0, 0.0, 48.932]], "sites_fractional": [["Ga", 0.001, 0.5012, 0.574], ["Ga", 0.1695, 0.8388, 0.5733], ["Ga", 0.0014, 0.0013, 0.5719], ["Ga", 0.1651, 0.3343, 0.5733], ["Ga", 0.3333, 0.6691, 0.5763], ["Ga", 0.3349, 0.1687, 0.5724], ["Ga", 0.5014, 0.5039, 0.5743], ["Ga", 0.6694, 0.8343, 0.5738], ["Ga", 0.5004, 0.003, 0.5741], ["Ga", 0.6646, 0.334, 0.5727], ["Ga", 0.8326, 0.6704, 0.5726], ["Ga", 0.8364, 0.1683, 0.5733], ["N", 0.1681, 0.6704, 0.5612], ["N", 0.3361, 0.0026, 0.5599], ["N", 0.1679, 0.1687, 0.56], ["N", 0.3317, 0.5026, 0.5611], ["N", 0.5018, 0.8358, 0.5619], ["N", 0.5, 0.3362, 0.56], ["N", 0.667, 0.6693, 0.5598], ["N", 0.8344, 0.0011, 0.5601], ["N", 0.6687, 0.1675, 0.5606], ["N", 0.8327, 0.5021, 0.561], ["N", 0.002, 0.8354, 0.5597], ["N", 0.9999, 0.335, 0.56], ["Ga", 0.1674, 0.6671, 0.5211], ["Ga", 0.3338, 0.0002, 0.5203], ["Ga", 0.167, 0.1674, 0.5202], ["Ga", 0.3331, 0.5008, 0.5212], ["Ga", 0.4999, 0.8333, 0.5213], ["Ga", 0.5, 0.3342, 0.5204], ["Ga", 0.6664, 0.6669, 0.5203], ["Ga", 0.833, 0.9999, 0.5204], ["Ga", 0.6668, 0.1664, 0.5206], ["Ga", 0.8335, 0.5003, 0.5207], ["Ga", 0.0005, 0.8335, 0.5201], ["Ga", 0.0001, 0.3337, 0.5204], ["N", 0.0, 0.5, 0.5072], ["N", 0.1667, 0.8333, 0.5072], ["N", 0.0, 0.0, 0.5072], ["N", 0.1667, 0.3333, 0.5072], ["N", 0.3333, 0.6667, 0.5072], ["N", 0.3333, 0.1667, 0.5072], ["N", 0.5, 0.5, 0.5072], ["N", 0.6667, 0.8333, 0.5072], ["N", 0.5, 0.0, 0.5072], ["N", 0.6667, 0.3333, 0.5072], ["N", 0.8333, 0.6667, 0.5072], ["N", 0.8333, 0.1667, 0.5072], ["Ga", 0.0, 0.5, 0.4672], ["Ga", 0.1667, 0.8333, 0.4672], ["Ga", 0.0, 0.0, 0.4672], ["Ga", 0.1667, 0.3333, 0.4672], ["Ga", 0.3333, 0.6667, 0.4672], ["Ga", 0.3333, 0.1667, 0.4672], ["Ga", 0.5, 0.5, 0.4672], ["Ga", 0.6667, 0.8333, 0.4672], ["Ga", 0.5, 0.0, 0.4672], ["Ga", 0.6667, 0.3333, 0.4672], ["Ga", 0.8333, 0.6667, 0.4672], ["Ga", 0.8333, 0.1667, 0.4672], ["N", 0.1667, 0.6667, 0.4542], ["N", 0.3333, 1.0, 0.4542], ["N", 0.1667, 0.1667, 0.4542], ["N", 0.3333, 0.5, 0.4542], ["N", 0.5, 0.8333, 0.4542], ["N", 0.5, 0.3333, 0.4542], ["N", 0.6667, 0.6667, 0.4542], ["N", 0.8333, 1.0, 0.4542], ["N", 0.6667, 0.1667, 0.4542], ["N", 0.8333, 0.5, 0.4542], ["N", 0.0, 0.8333, 0.4542], ["N", 1.0, 0.3333, 0.4542], ["Ga", 0.1667, 0.6667, 0.4142], ["Ga", 0.3333, 1.0, 0.4142], ["Ga", 0.1667, 0.1667, 0.4142], ["Ga", 0.3333, 0.5, 0.4142], ["Ga", 0.5, 0.8333, 0.4142], ["Ga", 0.5, 0.3333, 0.4142], ["Ga", 0.6667, 0.6667, 0.4142], ["Ga", 0.8333, 1.0, 0.4142], ["Ga", 0.6667, 0.1667, 0.4142], ["Ga", 0.8333, 0.5, 0.4142], ["Ga", 0.0, 0.8333, 0.4142], ["Ga", 1.0, 0.3333, 0.4142], ["N", 0.0, 0.5, 0.4011], ["N", 0.1667, 0.8333, 0.4011], ["N", 0.0, 0.0, 0.4011], ["N", 0.1667, 0.3333, 0.4011], ["N", 0.3333, 0.6667, 0.4011], ["N", 0.3333, 0.1667, 0.4011], ["N", 0.5, 0.5, 0.4011], ["N", 0.6667, 0.8333, 0.4011], ["N", 0.5, 0.0, 0.4011], ["N", 0.6667, 0.3333, 0.4011], ["N", 0.8333, 0.6667, 0.4011], ["N", 0.8333, 0.1667, 0.4011], ["Ga", 0.0, 0.5, 0.3611], ["Ga", 0.1667, 0.8333, 0.3611], ["Ga", 0.0, 0.0, 0.3611], ["Ga", 0.1667, 0.3333, 0.3611], ["Ga", 0.3333, 0.6667, 0.3611], ["Ga", 0.3333, 0.1667, 0.3611], ["Ga", 0.5, 0.5, 0.3611], ["Ga", 0.6667, 0.8333, 0.3611], ["Ga", 0.5, 0.0, 0.3611], ["Ga", 0.6667, 0.3333, 0.3611], ["Ga", 0.8333, 0.6667, 0.3611], ["Ga", 0.8333, 0.1667, 0.3611], ["N", 0.1667, 0.6667, 0.348], ["N", 0.3333, 1.0, 0.348], ["N", 0.1667, 0.1667, 0.348], ["N", 0.3333, 0.5, 0.348], ["N", 0.5, 0.8333, 0.348], ["N", 0.5, 0.3333, 0.348], ["N", 0.6667, 0.6667, 0.348], ["N", 0.8333, 1.0, 0.348], ["N", 0.6667, 0.1667, 0.348], ["N", 0.8333, 0.5, 0.348], ["N", 0.0, 0.8333, 0.348], ["N", 1.0, 0.3333, 0.348], ["H", 0.3333, 1.0, 0.3272], ["H", 0.1667, 0.1667, 0.3272], ["H", 0.3333, 0.5, 0.3272], ["H", 0.5, 0.8333, 0.3272], ["H", 0.6667, 0.6667, 0.3272], ["H", 0.6667, 0.1667, 0.3272], ["H", 0.8333, 0.5, 0.3272], ["H", 0.0, 0.8333, 0.3272], ["H", 1.0, 0.3333, 0.3272], ["Ga", 0.9958, 0.4937, 0.9999], ["Ga", 0.1698, 0.8275, 0.9978], ["Ga", 0.9986, 0.9955, 0.9963], ["Ga", 0.1743, 0.3362, 0.9972], ["Ga", 0.337, 0.6633, 0.9989], ["Ga", 0.3249, 0.1601, 0.0011], ["Ga", 0.5012, 0.5001, 0.0061], ["Ga", 0.6623, 0.8353, 0.9996], ["Ga", 0.4971, 0.9951, 0.9991], ["Ga", 0.6617, 0.3301, 0.0004], ["Ga", 0.838, 0.6728, 0.9976], ["Ga", 0.8356, 0.1646, 0.0058], ["N", 0.1668, 0.6595, 0.0126], ["N", 0.3331, 0.9976, 0.0131], ["N", 0.1614, 0.165, 0.0121], ["N", 0.3341, 0.4977, 0.014], ["N", 0.4958, 0.8324, 0.0137], ["N", 0.4951, 0.3293, 0.0137], ["N", 0.6686, 0.6689, 0.0124], ["N", 0.8353, 0.9975, 0.0132], ["N", 0.6665, 0.1646, 0.0126], ["N", 0.828, 0.4992, 0.0123], ["N", 0.0045, 0.8342, 0.0121], ["N", 0.0051, 0.3302, 0.013], ["Ga", 0.1672, 0.6666, 0.0523], ["Ga", 0.3325, 0.9984, 0.0527], ["Ga", 0.1647, 0.1662, 0.0521], ["Ga", 0.3316, 0.4999, 0.0537], ["Ga", 0.4987, 0.8331, 0.0529], ["Ga", 0.4989, 0.3316, 0.0539], ["Ga", 0.6691, 0.6686, 0.0531], ["Ga", 0.8346, 0.9984, 0.0532], ["Ga", 0.6651, 0.1657, 0.0534], ["Ga", 0.8331, 0.5011, 0.0524], ["Ga", 0.0016, 0.8341, 0.0519], ["Ga", 0.0027, 0.3346, 0.0532], ["N", 0.0, 0.5, 0.0662], ["N", 0.1667, 0.8333, 0.0662], ["N", 0.0, 0.0, 0.0662], ["N", 0.1667, 0.3333, 0.0662], ["N", 0.3333, 0.6667, 0.0662], ["N", 0.3333, 0.1667, 0.0662], ["N", 0.5, 0.5, 0.0662], ["N", 0.6667, 0.8333, 0.0662], ["N", 0.5, 0.0, 0.0662], ["N", 0.6667, 0.3333, 0.0662], ["N", 0.8333, 0.6667, 0.0662], ["N", 0.8333, 0.1667, 0.0662], ["Ga", 0.0, 0.5, 0.1062], ["Ga", 0.1667, 0.8333, 0.1062], ["Ga", 0.0, 0.0, 0.1062], ["Ga", 0.1667, 0.3333, 0.1062], ["Ga", 0.3333, 0.6667, 0.1062], ["Ga", 0.3333, 0.1667, 0.1062], ["Ga", 0.5, 0.5, 0.1062], ["Ga", 0.6667, 0.8333, 0.1062], ["Ga", 0.5, 0.0, 0.1062], ["Ga", 0.6667, 0.3333, 0.1062], ["Ga", 0.8333, 0.6667, 0.1062], ["Ga", 0.8333, 0.1667, 0.1062], ["N", 0.1667, 0.6667, 0.1192], ["N", 0.3333, 1.0, 0.1192], ["N", 0.1667, 0.1667, 0.1192], ["N", 0.3333, 0.5, 0.1192], ["N", 0.5, 0.8333, 0.1192], ["N", 0.5, 0.3333, 0.1192], ["N", 0.6667, 0.6667, 0.1192], ["N", 0.8333, 1.0, 0.1192], ["N", 0.6667, 0.1667, 0.1192], ["N", 0.8333, 0.5, 0.1192], ["N", 0.0, 0.8333, 0.1192], ["N", 1.0, 0.3333, 0.1192], ["Ga", 0.1667, 0.6667, 0.1592], ["Ga", 0.3333, 1.0, 0.1592], ["Ga", 0.1667, 0.1667, 0.1592], ["Ga", 0.3333, 0.5, 0.1592], ["Ga", 0.5, 0.8333, 0.1592], ["Ga", 0.5, 0.3333, 0.1592], ["Ga", 0.6667, 0.6667, 0.1592], ["Ga", 0.8333, 1.0, 0.1592], ["Ga", 0.6667, 0.1667, 0.1592], ["Ga", 0.8333, 0.5, 0.1592], ["Ga", 0.0, 0.8333, 0.1592], ["Ga", 1.0, 0.3333, 0.1592], ["N", 0.0, 0.5, 0.1723], ["N", 0.1667, 0.8333, 0.1723], ["N", 0.0, 0.0, 0.1723], ["N", 0.1667, 0.3333, 0.1723], ["N", 0.3333, 0.6667, 0.1723], ["N", 0.3333, 0.1667, 0.1723], ["N", 0.5, 0.5, 0.1723], ["N", 0.6667, 0.8333, 0.1723], ["N", 0.5, 0.0, 0.1723], ["N", 0.6667, 0.3333, 0.1723], ["N", 0.8333, 0.6667, 0.1723], ["N", 0.8333, 0.1667, 0.1723], ["Ga", 0.0, 0.5, 0.2123], ["Ga", 0.1667, 0.8333, 0.2123], ["Ga", 0.0, 0.0, 0.2123], ["Ga", 0.1667, 0.3333, 0.2123], ["Ga", 0.3333, 0.6667, 0.2123], ["Ga", 0.3333, 0.1667, 0.2123], ["Ga", 0.5, 0.5, 0.2123], ["Ga", 0.6667, 0.8333, 0.2123], ["Ga", 0.5, 0.0, 0.2123], ["Ga", 0.6667, 0.3333, 0.2123], ["Ga", 0.8333, 0.6667, 0.2123], ["Ga", 0.8333, 0.1667, 0.2123], ["N", 0.1667, 0.6667, 0.2254], ["N", 0.3333, 1.0, 0.2254], ["N", 0.1667, 0.1667, 0.2254], ["N", 0.3333, 0.5, 0.2254], ["N", 0.5, 0.8333, 0.2254], ["N", 0.5, 0.3333, 0.2254], ["N", 0.6667, 0.6667, 0.2254], ["N", 0.8333, 1.0, 0.2254], ["N", 0.6667, 0.1667, 0.2254], ["N", 0.8333, 0.5, 0.2254], ["N", 0.0, 0.8333, 0.2254], ["N", 1.0, 0.3333, 0.2254], ["H", 0.3333, 1.0, 0.2462], ["H", 0.1667, 0.1667, 0.2462], ["H", 0.3333, 0.5, 0.2462], ["H", 0.5, 0.8333, 0.2462], ["H", 0.6667, 0.6667, 0.2462], ["H", 0.6667, 0.1667, 0.2462], ["H", 0.8333, 0.5, 0.2462], ["H", 0.0, 0.8333, 0.2462], ["H", 1.0, 0.3333, 0.2462], ["Ca", 0.0025, 0.6746, 0.6334], ["O", 0.8493, 0.1641, 0.6114], ["O", 0.8885, 0.8028, 0.8421], ["O", 0.485, 0.8875, 0.7477], ["Ca", 0.6682, 0.0066, 0.639], ["O", 0.5855, 0.1788, 0.7489], ["O", 0.2716, 0.5764, 0.7808], ["O", 0.1821, 0.805, 0.9615], ["O", 0.3157, 0.6024, 0.9111], ["O", 0.9873, 0.3472, 0.8956], ["Ti", 0.9218, 0.4697, 0.8909], ["Ca", 0.3283, 0.8406, 0.6435], ["O", 0.7427, 0.3961, 0.9021], ["O", 0.3151, 0.1489, 0.9632], ["Ca", 0.8918, 0.3055, 0.8286], ["O", 0.836, 0.6493, 0.7817], ["Ca", 0.136, 0.2679, 0.6909], ["O", 0.5034, 0.5142, 0.6107], ["Ca", 0.1677, 0.5058, 0.6406], ["O", 0.4324, 0.1573, 0.9128], ["O", 0.1726, 0.8655, 0.6111], ["O", 0.4493, 0.069, 0.817], ["O", 0.3268, 0.477, 0.666], ["Ca", 0.8134, 0.8308, 0.7998], ["O", 0.038, 0.5679, 0.8022], ["Ca", 0.2057, 0.453, 0.8761], ["O", 0.9961, 0.2898, 0.6586], ["O", 0.0175, 0.8704, 0.6545], ["O", 0.7176, 0.3546, 0.8142], ["O", 0.6174, 0.3108, 0.9632], ["Ca", 0.9868, 0.6057, 0.6989], ["O", 0.8006, 0.8635, 0.7462], ["Ca", 0.7363, 0.6274, 0.7418], ["O", 0.9975, 0.4977, 0.6111], ["Ti", 0.9873, 0.939, 0.7448], ["Ca", 0.196, 0.9933, 0.6966], ["O", 0.322, 0.7051, 0.8361], ["O", 0.6917, 0.8423, 0.6122], ["O", 0.9951, 0.7931, 0.7265], ["Ca", 0.5034, 0.6689, 0.6383], ["O", 0.844, 0.7057, 0.6099], ["O", 0.8368, 0.5095, 0.6622], ["O", 0.0335, 0.0573, 0.7159], ["Ca", 0.8101, 0.4875, 0.9443], ["O", 0.5029, 0.4938, 0.7506], ["O", 0.1456, 0.3134, 0.6112], ["Ca", 0.4996, 0.8419, 0.9338], ["O", 0.6335, 0.8664, 0.7944], ["O", 0.2527, 0.9384, 0.7607], ["O", 0.5515, 0.7389, 0.7153], ["Ca", 0.3443, 0.3411, 0.6343], ["O", 0.1523, 0.0684, 0.8391], ["Ca", 0.7661, 0.8217, 0.9351], ["O", 0.6573, 0.8676, 0.9645], ["O", 0.2687, 0.249, 0.7803], ["Ca", 0.1539, 0.604, 0.942], ["O", 0.9435, 0.4994, 0.8554], ["Ca", 0.7249, 0.0321, 0.7595], ["Ti", 0.1676, 0.0075, 0.6334], ["Ca", 0.8297, 0.3332, 0.6367], ["O", 0.2348, 0.3887, 0.7299], ["O", 0.9927, 0.9896, 0.9589], ["Ti", 0.4241, 0.0093, 0.7448], ["O", 0.3591, 0.6441, 0.9625], ["Ca", 0.7961, 0.1143, 0.8856], ["Ti", 0.988, 0.9725, 0.8582], ["Ca", 0.485, 0.6962, 0.7642], ["O", 0.6443, 0.3076, 0.6103], ["O", 0.3186, 0.0398, 0.6557], ["O", 0.0035, 0.0036, 0.6105], ["O", 0.4969, 0.0184, 0.6126], ["Ca", 0.055, 0.7029, 0.7659], ["O", 0.5078, 0.8459, 0.6677], ["Ca", 0.5483, 0.2315, 0.6982], ["Ti", 0.3406, 0.3254, 0.7478], ["Ti", 0.199, 0.5718, 0.8142], ["O", 0.0246, 0.9865, 0.7812], ["O", 0.0051, 0.6263, 0.9131], ["O", 0.6638, 0.5031, 0.7019], ["Ti", 0.3613, 0.5006, 0.9337], ["O", 0.4906, 0.0115, 0.9611], ["Ti", 0.8419, 0.8411, 0.632], ["Ca", 0.1502, 0.1711, 0.9345], ["O", 0.3038, 0.3492, 0.9052], ["Ca", 0.8682, 0.5928, 0.8251], ["O", 0.9673, 0.4541, 0.9643], ["O", 0.4052, 0.9834, 0.7074], ["Ca", 0.4486, 0.5214, 0.7032], ["O", 0.3352, 0.6809, 0.6137], ["O", 0.9012, 0.238, 0.7819], ["O", 0.0607, 0.9956, 0.8945], ["Ca", 0.5217, 0.9091, 0.8277], ["O", 0.6735, 0.1399, 0.8507], ["Ti", 0.6808, 0.5175, 0.6654], ["O", 0.1449, 0.6697, 0.6663], ["O", 0.5429, 0.5583, 0.9314], ["Ca", 0.077, 0.1914, 0.8078], ["Ca", 0.2548, 0.0534, 0.7987], ["O", 0.8577, 0.9978, 0.6534], ["O", 0.7002, 0.0218, 0.7088], ["Ca", 0.0468, 0.8327, 0.9343], ["Ca", 0.5441, 0.3989, 0.8987], ["O", 0.3522, 0.2202, 0.7191], ["Ti", 0.579, 0.2205, 0.8355], ["O", 0.9581, 0.5034, 0.7401], ["O", 0.1372, 0.3977, 0.8304], ["O", 0.6842, 0.9204, 0.9067], ["Ti", 0.5268, 0.8858, 0.7048], ["O", 0.4943, 0.2898, 0.8575], ["O", 0.2195, 0.3611, 0.9603], ["O", 0.8446, 0.6882, 0.9604], ["O", 0.7144, 0.7041, 0.66], ["O", 0.6206, 0.1682, 0.6579], ["Ca", 0.7769, 0.3628, 0.7701], ["Ca", 0.8022, 0.8962, 0.6952], ["Ti", 0.0009, 0.1701, 0.6335], ["Ti", 0.5061, 0.174, 0.6318], ["O", 0.1479, 0.1522, 0.6534], ["O", 0.3337, 0.1595, 0.6104], ["Ca", 0.2915, 0.1386, 0.8766], ["Ca", 0.0837, 0.414, 0.7575], ["O", 0.5271, 0.3461, 0.6578], ["Ti", 0.467, 0.1535, 0.9479], ["O", 0.9161, 0.0827, 0.8483]]}, "definitions": "The barrier for holes is the channel's valence edge less the insulator's, and that for electrons is the insulator's conduction edge less the channel's. By our own rule, the glass's valence edge passes over one filled level for every 20 anions, which in oxides usually puts it 0.2 to 0.7 eV under the highest, and with nitrogen can put it further. Its conduction edge passes over up to as many empty levels that are spread over fewer than ten atoms.", "run_times": ["r²SCAN and HSE06 on the channel's crystal (4 atoms): 11 s on 16 vCPUs (Intel Xeon).", "melt, quench and vibrations of the glass with PET-MAD, 6 runs (108 atoms): 2,183 to 3,921 s each on 4 vCPUs (AMD EPYC).", "r²SCAN relaxation of the glass in the DFT code, 6 runs (108 atoms): 169 to 1,045 s each on 16 vCPUs (Intel Xeon).", "levels of the glass in the DFT code, once with HSE06 and twice with dielectric-dependent PBE0, 6 runs (108 atoms): 362 to 1,057 s each on 16 vCPUs (AMD EPYC, Intel Xeon).", "melt and quench of the insulator on the channel with PET-MAD, 10 runs (292 atoms): 679 to 2,057 s each on 16 vCPUs (AMD EPYC, Intel Xeon).", "r²SCAN relaxation of the stack in the DFT code, 10 runs (382 atoms): 493 to 1,158 s each on 16 vCPUs (AMD EPYC, Intel Xeon)."]}